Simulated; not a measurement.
{"formula": "YCu2O4", "space_group": "I4_1/a", "property": "dielectric response", "method": {"name": "r²SCAN finite displacements for the vibrations and the Born charges, by forces and Berry phases, and HSE06 perturbation theory for the electronic permittivity, at 0 K, in its magnetic order and averaged over that order's domains", "program": "dft", "known_error": "In our tests of this method on magnetic insulators in which HSE06 gave a value, most of them with a U, the electronic permittivity was typically 5% from the measured one (12 crystals, whose mean errors reached 10%), and the static one typically 7% (15, many measured at room temperature, whose mean errors reached 21%)."}, "notes": ["Perturbation theory here doesn't take r²SCAN with spin, so the electronic permittivity is HSE06's, on the same structure.", "The indices and the reflectance, at normal incidence, hold well below the gap and above the vibrations, and the polarisability is by Clausius and Mossotti's relation. A single permittivity is a mean over directions, and the single index and the reflectance follow from the mean electronic permittivity. The principal indices are listed lowest first, and the birefringence is their spread.", "Tensors have x along a and y in the plane of a and b, and a Born tensor is that of the atom at its site's listed position, with a row for each direction of the field.", "The listed frequencies are harmonic, at Γ and transverse, with each degenerate set given once. Stability away from Γ wasn't calculated.", "The remaining notes are on the crystal's structure and ground state.", "r²SCAN can choose the wrong magnetic order, or give one to a crystal that really has none."], "caution": "Some of these results are doubtful; see the notes after them.", "structure": {"origin_choice": 2, "cell": {"a": 5.637, "c": 9.561}, "sites": [["Y", "4a", 0, 0.25, 0.125], ["Cu", "8d", 0, 0, 0.5], ["O", "16f", 0.1465, 0.0405, 0.3232]], "relaxed_in": "r²SCAN", "starting_structure": "a calculated one from the Alexandria database"}, "values": {"static_permittivity": 11.4, "electronic_permittivity": 5.83, "ionic_permittivity": 5.57, "refractive_index": 2.41, "principal_refractive_indices": [2.294, 2.294, 2.639], "birefringence": 0.345, "reflectance_below_the_gap": 0.172, "electronic_polarisability_Å3_per_formula_unit": 11.2, "static_permittivity_tensor": [[11.1, 0, 0], [0, 11.1, 0], [0, 0, 12.0]], "electronic_permittivity_tensor": [[5.26, 0, 0], [0, 5.26, 0], [0, 0, 6.96]], "born_charges_e": [{"site": "Y", "mean": 4.06, "tensor": [[4.13, -0.08, 0], [0.08, 4.13, 0], [0, 0, 3.94]]}, {"site": "Cu", "mean": 1.68, "tensor": [[2.26, 0.5, -0.32], [0.37, 0.96, 0.21], [0.18, 0.01, 1.82]]}, {"site": "O", "mean": -1.85, "tensor": [[-1.6, -0.09, 0.3], [-0.07, -2.07, -0.18], [0.01, 0.04, -1.89]]}], "infrared_active_frequencies_cm-1": [162, 171, 195, 199, 208, 269, 369, 425, 499, 513, 593, 598], "permittivity_that_each_adds": [0.25, 0.5, 0.06, 0.6, 0.54, 0.97, 0.67, 0.28, 0.94, 0.29, 0.2, 0.27], "other_optical_frequencies_cm-1": [178, 194, 204, 212, 294, 320, 335, 341, 447, 448, 467, 480, 522, 531, 538, 587, 643], "highest_polar_longitudinal_frequency_cm-1": 648}, "ground_state": {"method": "r²SCAN", "program": "dft", "energy_above_hull_meV_per_atom": 0, "magnetic_order": "antiferromagnetic"}, "notes_on_the_results": {"notes": ["Of the 5.57 that the ions add to the mean permittivity, 0.97 comes from the vibration at 269 cm⁻¹ (kinetic energy 60% Cu, 21% O and 19% Y), 0.94 from that at 499 cm⁻¹ (66% O and 34% Cu) and 0.67 from that at 369 cm⁻¹ (93% O). The lowest vibration that adds 0.1 or more is at 162 cm⁻¹ (74% Cu and 20% Y), and adds 0.25. The polar vibrations' mean frequency, weighted by what each adds and taken over inverse squares, is 261 cm⁻¹.", "The lowest optical vibration's kinetic energy is 74% Cu and 20% Y, and the highest one's 90% O.", "Where the gap without exact exchange is narrow or closed, as it is here, HSE06's electronic permittivity can be far off.", "The structure's symmetry forbids piezoelectricity.", "For comparison, the crystal was relaxed again and calculated wholly in PBEsol, with a U of 7 eV on Cu. Its volume there is 0.4% smaller. Its gap on the k-mesh is then 0.59 eV. That gives a mean electronic permittivity of 8.91 and a static one of 14.4, with the lowest vibration at 155 cm⁻¹. That relaxation, and any run in PBEsol with phonons or Berry phases, count in this record's times, but not in its values.", "The remaining notes are on the crystal's structure and ground state.", "In its magnetic order, a distortion strains the crystal by up to 1.8% and shifts atoms by up to 0.05 Å, which is averaged out in the structure that is given.", "Without a U, the gap in r²SCAN of a compound with moments on an open d shell can be several times too narrow."]}, "run_times": {"this_property": ["r²SCAN finite-difference Γ-point phonons with their ground state (14 atoms, 245 k-points, spin-polarised): 31 min on 16 vCPUs (AMD EPYC).", "r²SCAN single point with Berry-phase polarisation, 22 runs (14 atoms, 7×7×7 k-mesh, spin-polarised): 1.9 to 3.2 min each on 16 vCPUs (AMD EPYC), summing to 54 min.", "HSE06 single point (14 atoms, 60 k-points, spin-polarised): 82 s on 16 vCPUs (Intel Xeon).", "HSE06 DFPT permittivity and Born charges with their ground state (14 atoms, 60 k-points, spin-polarised): 25 min on 32 vCPUs (AMD EPYC).", "PBEsol+U single point, 4 runs (14 atoms, spin-polarised): from 9 s (36 k-points, light settings) to 17 s (60 k-points) on 4 vCPUs (AMD EPYC), summing to 48 s.", "PBEsol+U single point, 2 runs (14 atoms, spin-polarised): 16 s (245 k-points) and 24 s (256 k-points) on 16 vCPUs (AMD EPYC).", "PBEsol+U search for the lowest filling of the orbitals, 2 runs (14 atoms, 16 k-points, spin-polarised, light settings): 7 to 16 s each on 4 vCPUs (AMD EPYC).", "PBEsol+U relaxation (14 atoms, 120 k-points, spin-polarised, 7 steps): 25 s on 16 vCPUs (AMD EPYC).", "PBEsol+U single point with band energies, 3 runs (14 atoms, 245 k-points, spin-polarised): from 15 s (bands at 52 k-points) to 49 s (bands at 448 k-points) on 16 vCPUs (AMD EPYC), summing to 83 s.", "PBEsol+U DFPT Γ-point phonons, permittivity and Born charges with their ground state (14 atoms, 245 k-points, 768-point k-mesh for the field's response in a reduced basis, spin-polarised): 25 min on 32 vCPUs (AMD EPYC).", "Together these used 50 vCPU-hours."]}}